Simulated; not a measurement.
{"formula": "Ba8MgAg2", "space_group": "Cm", "property": "plasma frequency and Fermi velocity", "method": {"name": "r²SCAN", "program": "The DFT code and BoltzTraP2 26.3.1", "known_error": "In our tests on 28 metals, its plasma frequencies missed the measured ones by 13% in the median and were mostly too high, most of all in the magnets Fe and FeSn, at 1.7 and 2.6 times the measured."}, "notes": ["BoltzTraP2 interpolated the bands from 886 irreducible k-points. The sums over the Fermi surface are at 300 K, without spin–orbit coupling. The plasma frequency is Drude's, unscreened. All electrons are taken to have one mean free path λ, which isn't calculated. Correlations that make electrons heavier are left out.", "These are the figures of the magnetic order that is given, and can change much with that order.", "The remaining notes are on the crystal's structure and ground state.", "r²SCAN can give a metal moments that are too large, or that the real one lacks, and can choose the wrong order."], "caution": "The crystal's structure or ground state is in some doubt; see the notes after the results.", "structure": {"cell": {"a": 10.91, "b": 15.408, "c": 6.586, "beta": 103.34}, "sites": [["Ba", "2a", 0, 0, 0], ["Ba", "2a", 0.2616, 0, 0.5886], ["Ba", "4b", 0.1301, 0.2494, 0.7921], ["Ba", "4b", 0.3211, 0.3669, 0.3896], ["Ba", "4b", 0.4425, 0.1332, 0.196], ["Mg", "2a", 0.6336, 0, 0.8085], ["Ag", "4b", 0.1312, 0.181, 0.2921]], "relaxed_in": "r²SCAN", "starting_structure": "a calculated one from the Alexandria database"}, "values": {"plasma_frequency_eV": 1.35, "rms_fermi_velocity_1e5_m_per_s": 2.02, "resistivity_times_mean_free_path_1e-16_ohm_m2": 59.0, "lowest_plasma_frequency_eV": 1.14, "highest_plasma_frequency_eV": 1.47, "resistivity_times_mean_free_path_along_best_axis_1e-16_ohm_m2": 50.7, "resistivity_times_mean_free_path_along_worst_axis_1e-16_ohm_m2": 76.3, "spin_polarisation_of_current_percent": -16}, "ground_state": {"method": "r²SCAN", "program": "dft", "energy_above_hull_meV_per_atom": 59, "magnetic_order": "ferromagnetic", "kind_of_order_is_decided_in_this_method": false}, "notes_on_the_results": {"notes": ["The plasma frequency is 1.47 eV along b, 1.40 at 9° from a and 1.14 at 9° from the normal to the ab plane, with a root mean square of 1.35.", "The resistivity times λ is 50.7 × 10⁻¹⁶ Ω m² along b, 55.4 at 10° from a and 76.3 at 10° from the normal to the ab plane, with a harmonic mean of 59.0.", "The mean plasma frequency is 0.87 eV for the majority spin and 1.03 eV for the minority spin, which add in squares. In these sums the two spins have 0.34 and 0.49 states per eV and atom, with root-mean-square velocities of 2.04 and 2.00 × 10⁵ m/s. With one relaxation time, the current's spin polarisation is 16%, in favour of the minority spin.", "The remaining notes are on the crystal's structure and ground state.", "The magnetic order is undecided, since no order with opposed spins was tried."]}, "run_times": {"this_property": ["r²SCAN single point with band energies, 8 runs (11 atoms, 200 k-points, spin-polarised): from 3.1 min (bands at 128 k-points) to 5.6 min (bands at 443 k-points) on 16 vCPUs (AMD EPYC), summing to 34 min.", "BoltzTraP2, band interpolation and Boltzmann transport, 4 runs (11 atoms, 16 bands): from 4 s (52 irreducible k-points) to 7 s (886 irreducible k-points) on 4 vCPUs (AMD EPYC), summing to 20 s.", "Together these used 9.1 vCPU-hours."]}}